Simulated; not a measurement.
{"formula": "PbSe", "space_group": "Fm-3m", "property": "spin–orbit splittings at the band edges", "method": {"name": "r²SCAN with spin–orbit coupling", "program": "dft", "known_error": "In our tests on 11 semiconductors with no atom heavier than tellurium, r²SCAN's split-off energies were typically 5% under the measured ones (in Carrier and Wei, arXiv:cond-mat/0403409), while its gaps are usually too narrow, and its spin splittings have had only one test against measurement (Sakano et al., arXiv:1205.3005)."}, "notes": ["The bands, and so the gap, were made self-consistent with spin–orbit coupling, with no atom moved.", "The crystal has an inversion, which with time reversal keeps every level twofold, so no band's spins are split.", "The remaining notes are on the crystal's structure and ground state.", "Without spin–orbit coupling, the gap in r²SCAN+rVV10 of a compound of Pb, Bi or Po can be far wider than the real one, as it is in PbTe and Bi₂Te₃.", "With spin–orbit coupling a gap in r²SCAN+rVV10 is usually too narrow, so it needn't be nearer the real one than the gap without."], "caution": "Some of these results are doubtful; see the notes after them.", "structure": {"cell": {"a": 6.14}, "sites": [["Pb", "4a", 0, 0, 0], ["Se", "4b", 0.5, 0.5, 0.5]], "relaxed_in": "r²SCAN+rVV10", "starting_structure": "a measured one from the Crystallography Open Database"}, "values": {"r²SCAN_gap_without_the_coupling_eV": 0.6, "r²SCAN_gap_with_the_coupling_eV": 0.05, "valence_top_at": "L", "conduction_bottom_at": "L", "valence_spin_splitting_meV": 0, "valence_spin_splitting_coefficient_α_eV_Å": 0, "conduction_spin_splitting_meV": 0, "conduction_spin_splitting_coefficient_α_eV_Å": 0}, "measured": ["The measured band gap is 0.145 eV, at 4.2 K, by magneto-optical Landau-level spectroscopy, on a film, taken here to be of the form with space group Fm-3m (Krizman et al., arXiv:1810.10490, 2018).", "A measured gap includes the effects of vibrations and of spin–orbit coupling, which usually narrow it, and an optical one is lower again by the exciton's binding. Where the gap is indirect, a value that isn't said to be direct or indirect may be the lowest direct gap.", "Measured: band gap 0.27 eV (cubic, 300 K).", "Measured: band gap 0.28 eV (direct).", "Measured: band gap 0.28 eV (cubic, direct)."], "ground_state": {"method": "r²SCAN+rVV10", "program": "dft", "energy_above_hull_meV_per_atom": 0, "magnetic_order": "none"}, "notes_on_the_results": {"notes": ["In so narrow a gap the coupling may have inverted the bands, which this calculation doesn't check.", "Without the coupling, neither edge is a threefold level that lies clear of the other bands, so no split-off energy is given.", "The remaining notes are on the crystal's structure and ground state.", "An estimate puts this formula's other structure higher. It rests on a stored DFT result in the DFT code's r²SCAN+rVV10."]}, "run_times": {"this_property": ["r²SCAN single point, 2 runs (2 atoms): 1 s (6×6×6 k-mesh) and 2 s (9×9×9 k-mesh) on 4 vCPUs (Intel Xeon).", "r²SCAN single point with band energies, 2 runs (2 atoms, 7×7×7 k-mesh): 2 s (bands at 73 k-points) and 2 s (bands at 3 k-points) on 4 vCPUs (Intel Xeon).", "r²SCAN+SOC single point with band energies (2 atoms, 6×6×6 k-mesh, with a search for the band edges): 9 s on 4 vCPUs (Intel Xeon).", "Together these used 64 vCPU-seconds."]}}